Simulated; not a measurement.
{"formula": "CaLa2Mg6", "space_group": "P6/mmm", "property": "plasma frequency and Fermi velocity", "method": {"name": "r²SCAN", "program": "The DFT code and BoltzTraP2 26.3.1", "known_error": "In our tests on 28 metals, its plasma frequencies missed the measured ones by 13% in the median and were mostly too high, most of all in the magnets Fe and FeSn, at 1.7 and 2.6 times the measured."}, "notes": ["BoltzTraP2 interpolated the bands from 480 irreducible k-points. The sums over the Fermi surface are at 300 K, without spin–orbit coupling. The plasma frequency is Drude's, unscreened. All electrons are taken to have one mean free path λ, which isn't calculated. Correlations that make electrons heavier are left out."], "structure": {"cell": {"a": 9.302, "c": 3.443}, "sites": [["Ca", "1a", 0, 0, 0], ["La", "2c", "1/3", "2/3", 0], ["Mg", "6k", 0.3324, 0, 0.5]], "relaxed_in": "r²SCAN", "starting_structure": "a calculated one from the Alexandria database"}, "values": {"plasma_frequency_eV": 3.52, "rms_fermi_velocity_1e5_m_per_s": 4.4, "resistivity_times_mean_free_path_1e-16_ohm_m2": 18.5, "lowest_plasma_frequency_eV": 3.07, "highest_plasma_frequency_eV": 4.29, "resistivity_times_mean_free_path_along_best_axis_1e-16_ohm_m2": 12.4, "resistivity_times_mean_free_path_along_worst_axis_1e-16_ohm_m2": 24.7}, "ground_state": {"method": "r²SCAN", "program": "dft", "energy_above_hull_meV_per_atom": 55, "magnetic_order": "none"}, "notes_on_the_results": {"notes": ["The plasma frequency is 3.07 eV in the ab plane and 4.29 along c, with a root mean square of 3.52. On their own k-mesh, these sums have 0.70 states per eV and atom at the Fermi level.", "The resistivity times λ is 24.7 × 10⁻¹⁶ Ω m² in the ab plane and 12.4 along c, with a harmonic mean of 18.5."]}, "run_times": {"this_property": ["r²SCAN single point with band energies (9 atoms, 300 k-points, bands at 40 k-points): 20 s on 4 vCPUs (AMD EPYC).", "r²SCAN single point with band energies, 6 runs (9 atoms, 300 k-points): from 6 s (bands at 196 k-points) to 17 s (bands at 480 k-points) on 16 vCPUs (AMD EPYC), summing to 74 s.", "BoltzTraP2, band interpolation and Boltzmann transport, 4 runs (9 atoms): from 3 s (9 bands, 40 irreducible k-points) to 6 s (9 bands, 480 irreducible k-points) on 4 vCPUs (AMD EPYC), summing to 16 s.", "Together these used 22 vCPU-minutes."]}}